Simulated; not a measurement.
{"formula": "CoIr5Al6", "space_group": "Cmmm", "property": "plasma frequency and Fermi velocity", "method": {"name": "r²SCAN", "program": "The DFT code and BoltzTraP2 26.3.1", "known_error": "In our tests on 28 metals, its plasma frequencies missed the measured ones by 13% in the median and were mostly too high, most of all in the magnets Fe and FeSn, at 1.7 and 2.6 times the measured."}, "notes": ["BoltzTraP2 interpolated the bands from 605 irreducible k-points. The sums over the Fermi surface are at 300 K, without spin–orbit coupling. The plasma frequency is Drude's, unscreened. All electrons are taken to have one mean free path λ, which isn't calculated. Correlations that make electrons heavier are left out.", "These are the figures of the magnetic order that is given, and can change much with that order.", "The remaining notes are on the crystal's structure and ground state.", "r²SCAN can give a metal moments that are too large, or that the real one lacks, and can choose the wrong order."], "structure": {"cell": {"a": 4.214, "b": 12.644, "c": 5.928}, "sites": [["Co", "2a", 0, 0, 0], ["Ir", "2d", 0, 0, 0.5], ["Ir", "4i", 0, 0.3339, 0], ["Ir", "4j", 0, 0.3329, 0.5], ["Al", "4l", 0, 0.5, 0.2417], ["Al", "8n", 0, 0.1636, 0.2452]], "relaxed_in": "r²SCAN", "starting_structure": "a calculated one from the Alexandria database"}, "values": {"plasma_frequency_eV": 4.09, "rms_fermi_velocity_1e5_m_per_s": 6.92, "resistivity_times_mean_free_path_1e-16_ohm_m2": 23.1, "lowest_plasma_frequency_eV": 3.84, "highest_plasma_frequency_eV": 4.37, "resistivity_times_mean_free_path_along_best_axis_1e-16_ohm_m2": 19.3, "resistivity_times_mean_free_path_along_worst_axis_1e-16_ohm_m2": 27.2, "spin_polarisation_of_current_percent": -19}, "ground_state": {"method": "r²SCAN", "program": "dft", "energy_above_hull_meV_per_atom": 0, "magnetic_order": "ferromagnetic"}, "notes_on_the_results": {"notes": ["The plasma frequency is 4.37 eV along a, 4.04 along b and 3.84 along c, with a root mean square of 4.09.", "The resistivity times λ is 19.3 × 10⁻¹⁶ Ω m² along a, 24.3 along b and 27.2 along c, with a harmonic mean of 23.1.", "The mean plasma frequency is 2.60 eV for the majority spin and 3.16 eV for the minority spin, which add in squares. In these sums the two spins have 0.13 and 0.05 states per eV and atom, with root-mean-square velocities of 5.18 and 10.1 × 10⁵ m/s. With one relaxation time, the current's spin polarisation is 19%, in favour of the minority spin."]}, "run_times": {"this_property": ["r²SCAN single point with band energies, 5 runs (12 atoms, 560 k-points, spin-polarised): from 19 s (bands at 99 k-points) to 34 s (bands at 320 k-points) on 16 vCPUs (AMD EPYC), summing to 2.2 min.", "BoltzTraP2, band interpolation and Boltzmann transport, 3 runs (12 atoms, 11 bands): from 13 s (99 irreducible k-points) to 35 s (228 irreducible k-points) on 4 vCPUs (AMD EPYC), summing to 78 s.", "Together these used 41 vCPU-minutes."]}}